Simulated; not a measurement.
{"formula": "Sc8CP3Te4", "space_group": "R-3m", "property": "Bader charges", "method": {"name": "r²SCAN, with Bader's analysis of the density", "program": "our DFT code", "known_error": "In our tests on over 100 crystals, our DFT code's and VASP's mean charges of an element differed by 0.01 e in the median, and by about 0.3 e at most, in perchlorates, where our DFT code's match a calculation with all the electrons."}, "notes": ["Sites are numbered by element in the order of the structure's list, and are given only where an element's atoms differ by 0.05 e or more.", "A Bader charge is not an oxidation state: in a salt it's usually smaller, and in an alloy it also counts how the atoms share the space.", "Our own script averages the atoms' charges, and gives any maximum of the density on a bond between two like atoms of a non-metal or metalloid to those atoms.", "Electrons between the atoms, as in an electride, count as an atom's unless the density has a maximum there.", "The values leave out spin–orbit coupling."], "structure": {"cell": {"a": 7.673, "c": 19.818}, "sites": [["Sc", "6c", 0, 0, 0.2648], ["Sc", "18h", 0.154, 0.846, 0.0653], ["C", "3a", 0, 0, 0], ["P", "9e", 0.5, 0, 0], ["Te", "3b", 0, 0, 0.5], ["Te", "9d", 0.5, 0, 0.5]], "relaxed_in": "r²SCAN", "starting_structure": "a calculated one from the Alexandria database"}, "values": {"mean_charges_e": {"Sc": 1.65, "C": -2.31, "P": -1.93, "Te": -1.27}, "charges_of_unlike_sites_e": {"Te1": -1.21, "Te2": -1.29}, "mean_basin_volumes_Å3": {"Sc": 11.2, "C": 21.4, "P": 28.3, "Te": 35.2}}, "ground_state": {"method": "r²SCAN", "program": "our DFT code", "energy_above_hull_meV_per_atom": 42, "magnetic_order": "none"}, "run_times": {"this_property": ["Our DFT code, r²SCAN single point with Bader charges (16 atoms, 9×9×9 k-mesh): 35 s on 16 vCPUs (Intel Xeon)."]}}